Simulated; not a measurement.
{"film": "amorphous In–Ga–Zn oxide (In:Ga:Zn = 2:3:1)", "defect": "an oxygen vacancy", "method": "Plane-wave PAW DFT in VASP 6.6.1, with the potentials In_d, Ga_d_GW, Zn, O and H, at 450 eV, in a periodic amorphous cell of about 72 metal atoms, made self-consistent at the one k-point (¼, ¼, ¼). Each run begins with a rough one in PBEsol, which in a charged cell gives a BRMIX warning, as it starts from neutral atoms. Every run is a single point at a structure that r²SCAN relaxed in our DFT code, in a cell that a learned potential had quenched. A defect's structure is a minimum from a search about one site. It needn't be the lowest there, nor its charge the stable one. The cell has one defect for about 100 O, and a uniform background cancels any charge. Its O are matched to the perfect film's by the least movement, which also names any vacant site, and a distance from the defect is from the nearest of that site and its H. r²SCAN and LAK are meta-GGAs, and HSE06 is a screened hybrid. A shift is a core electron's binding energy, as XPS sees it, less its element's mean in the perfect cell. An initial-state shift has no hole, and is that of the depth of r²SCAN's 1s level, for the metals too. A shift with the hole comes from the cost in total energy of taking an electron from one atom's O 1s, In 3d, Ga 2p or Zn 2p shell and out of the cell, while the valence electrons relax, without spin, and the atoms and the other core electrons are held. That cost less the 1s level's depth is set against its mean over eight O, or two atoms of that metal, drawn at random from the perfect cell, and the difference is added to the initial-state shift. A defect's cell is aligned with the perfect one on the levels of the half of the atoms that lie furthest from the defect. The atoms described are any hydroxyl's O, the nearest metal to any H on metal and, where electrons are trapped, the nearby metal or pair of metals whose spheres gain most s electrons in r²SCAN. Beside an H, those must also match the metals that hold the electrons in our DFT code. If that leaves no O or no metal, the most changed one is added, which is that within 4 Å whose 1s level the defect moves most, up or down. In, Ga and Zn count as bonded to O within 2.65, 2.35 and 2.5 Å, and to H within 2.45, 2.2 and 2.25, and H to O within 1.3.", "film's_making": "The film is modelled by 8 cubic, periodic and stoichiometric cells of 174 atoms, with no surface and no hydrogen of their own. A learned potential cooled each from a melt, at 10 K/ps from 1,900 to 700 K, at no pressure. r²SCAN relaxed the cells to zero pressure, though a cube keeps a shear stress of about 1 GPa, and aged them: it put a vacancy (neutral, and +2) or a proton at each O, or a hydride beside each metal atom, relaxed, undid that and relaxed again, and kept any form that was over 0.04 eV lower with no O–O or metal–metal bond. A wider search can still find lower ones. A sputtered or ALD film isn't made so, and its structure may differ.", "known_errors": "An initial-state shift can have the wrong sign beside a defect: in our first 450 or so defects, r²SCAN's hole added 0.4 to 1.0 eV at a hydroxyl, and took 0.3 to 1.0 eV from a metal with trapped electrons, 0.2 ± 0.1 from a hydride's metal and 0.1 ± 0.2 from an O beside a vacancy. Beside a charged defect that was alone, with no free carriers, the shifts would be roughly 0.2 eV higher for each positive charge and lower for each negative one, which can be 100% of them, and that isn't added. The few drawn atoms leave the zero of the shifts with a hole unsure by about 0.04 eV, or 8% of a shift of 0.5 eV. In five defects' cells, a cutoff of 600 eV or four k-points moved r²SCAN's shifts by at most 0.01 eV, or 2% of their mean size. Between gases, such shifts were within about 5% of those of PySCF with all electrons, though each metal had only two or three gases. No larger cell was tried, and no second code has repeated a film.", "lab_check": "Against hydroxyls' measured O 1s shifts in eight crystalline hydroxides and oxyhydroxides, r²SCAN's were 14% (0.16 eV) off on average, mostly too small, which passes our bar of 25%. LAK's and HSE06's were 12% off. In amorphous InGaZnO₄, ZnGa₂O₄ and ZnAl₂O₄, seven separations of O 1s from a metal's line, less the same in that metal's own oxide, were 92% (0.23 eV) off in r²SCAN, which misses that bar, though the sources themselves scatter by 0.1 to 0.3 eV. The shifts of metal–metal bonds in GaSe and InSe had the right sign and were 33% too small, but are too few for a test. No shift at a vacancy or a hydride was checked.", "series": "XPS shifts: oxygen vacancies in amorphous In–Ga–Zn oxide (In:Ga:Zn = 2:3:1)", "cell": {"name": "cell 8, site 164", "atoms_with_no_defect": "In24 Ga36 Zn12 O102", "side_Å": 12.92, "film's_density_g/cm³": 5.81}, "charge": "+2", "metals_about_the_vacant_site_in_the_perfect_film": "InGa2", "atoms_within_4_Å_of_the_defect_or_described_below,_by_their_numbers_in_this_cell,_xyz_in_Å": "the vacant site: 0.00 0.00 0.00; O 115: 0.41 0.31 -1.35; In 17: 1.53 1.15 0.33; O 142: -0.12 1.77 1.54; O 116: -2.03 -0.69 1.02; Ga 57: -1.80 1.12 1.33; Ga 40: -0.37 -1.13 -2.28; O 138: -1.22 -2.32 -1.18; Ga 53: 0.12 1.91 -2.25; O 91: 1.64 -2.14 1.52; O 141: 0.93 2.86 -0.89; Ga 30: -2.75 -1.69 -0.43; O 89: 2.69 0.44 2.01; O 87: 1.17 -1.94 -2.75; O 162: -2.89 2.11 0.27; O 92: -1.60 2.45 -2.21; O 107: 3.48 1.19 -0.54; In 7: 0.83 -1.60 3.30; O 118: -3.56 -0.35 -1.38; O 154: -1.55 -0.33 -3.58", "atoms": [{"line": "O 1s of atom 154", "is": "the most changed O within 4 Å", "neighbours_(and_how_many_O_each_metal_has)": "Ga at 1.93 Å (4 O), In at 2.22 Å (6 O), Zn at 2.22 Å (4 O), In at 2.34 Å (6 O)", "from_the_defect_Å": 3.91, "in_the_perfect_film": "Zn at 1.98 Å (4 O), In at 2.11 Å (5 O), In at 2.11 Å (6 O)", "moved_from_there_Å": 0.47, "initial-state_shift_in_r²SCAN_eV": 0.6, "of_which_the_change_from_the_perfect_film_eV": 1.19, "shift_with_the_hole_eV": {"r²SCAN": 0.17, "LAK": 0.19, "HSE06": 0.17}}, {"line": "In 3d of atom 17", "is": "the most changed metal within 4 Å", "neighbours": "O at 2.13, 2.14, 2.16, 2.19, 2.19 and 2.62 Å; nearest metal Ga at 3.04 Å", "from_the_defect_Å": 1.94, "in_the_perfect_film": "O at 2.10, 2.12, 2.14, 2.19, 2.21 and 2.47 Å; nearest metal Ga at 2.93 Å", "moved_from_there_Å": 0.25, "initial-state_shift_in_r²SCAN_eV": 0.52, "of_which_the_change_from_the_perfect_film_eV": 0.34, "shift_with_the_hole_eV": {"r²SCAN": 0.5, "LAK": 0.55, "HSE06": 0.52}}], "other_atoms_within_4_Å": {"columns": "the atom (and its neighbours), its distance from the defect in Å, its initial-state shift in r²SCAN, and the change in that from the perfect film, in eV", "rows": ["O 115 (InGa2, was Ga3) 1.45 0.32 -0.23", "O 142 (InGa2, was In2Ga2) 2.35 0.41 0.43", "O 116 (InGa2, was InGa2Zn) 2.37 0.25 0.29", "Ga 57 (4 O, was 5 O) 2.50 0.18 0.07", "Ga 40 (4 O) 2.58 -0.07 0.03", "O 138 (Ga2Zn) 2.88 0.02 0.06", "Ga 53 (4 O) 2.95 -0.12 -0.17", "O 91 (In3) 3.09 0.24 0.15", "O 141 (InGaZn) 3.14 0.26 -0.12", "Ga 30 (4 O) 3.26 -0.07 0.12", "O 89 (In2Ga) 3.39 0.30 0.15", "O 87 (InGa2, was In2Ga) 3.57 -0.27 0.42", "O 162 (In2GaZn) 3.59 0.13 0.29", "O 92 (InGaZn) 3.67 -0.25 0.09", "O 107 (InGaZn) 3.71 0.35 0.09", "In 7 (4 O, was 5 O) 3.75 0.10 0.15", "O 118 (GaZn2) 3.83 -0.28 0.17"]}, "initial-state_shifts_in_r²SCAN_of_the_cell's_101_O": {"mean_change_from_the_perfect_film_of_the_13_within_4_Å_eV": 0.23, "greatest_eV": {"here": 1.05, "at_the_same_sites_in_the_perfect_film": 0.98}, "number_over_+0.8_eV": {"here": 2, "at_the_same_sites_in_the_perfect_film": 3}}, "rough_addition_to_the_shifts_beside_the_defect_if_it_were_alone,_with_no_background_or_free_carriers,_as_a_point_charge_in_the_film's_calculated_static_permittivity_eV": 0.4, "mean_seconds_for_one_hole_on_16_vCPUs,_with_the_last_two_starting_from_r²SCAN's_orbitals": {"the start in PBEsol": 267, "r²SCAN": 412, "LAK": 570, "HSE06": 2726}, "run_times": ["r²SCAN ground state, with core levels and field gradients, in VASP, 2 runs (173 to 174 atoms): 685 to 898 s each on 16 vCPUs (AMD EPYC, Intel Xeon).", "single points with a core hole in r²SCAN, then LAK, then HSE06, in VASP, 2 runs (173 atoms): 3,058 to 4,896 s each on 16 vCPUs (AMD EPYC, Intel Xeon).", "LAK ground state, with core levels and field gradients, in VASP (173 atoms): 956 s on 16 vCPUs (AMD EPYC).", "HSE06 ground state, with core levels and field gradients, in VASP (173 atoms): 3,461 s on 16 vCPUs (Intel Xeon)."]}